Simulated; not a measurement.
{"formula": "Ba2LaB18", "space_group": "P4/mmm", "property": "surface energy and work function", "of": {"face": "(1 0 0)", "terminations": ["Ba2La, with 3 B at 0.86 Å beneath it as cut", "3 B, with 12 B at 1.25 Å beneath it as cut"]}, "method": {"name": "r²SCAN on a slab", "program": "dft", "known_error": "In our r²SCAN tests, work functions were 0.2 eV too low on average and up to 0.7 (37 faces of 16 crystals), and five elements' mean surface energies within 21% of measurement; compounds' are untested."}, "notes": ["The surface stress is rough: in our test on one face of a metal, it went from 0.8 to 1.9 N/m with the mesh and the thickness.", "The slab's two sides differ, so its energy and stress are their means, and any pair of numbers is in the order of the terminations.", "The slab is bare and stoichiometric. A learned potential (PET-OMat) chose its cut and starting positions, from which r²SCAN relaxed it, with its middle held. A reconstruction may have been missed, and no other thickness was tried."], "values": {"mean_surface_energy_J_per_m2": 2.36, "work_function_eV": [1.7, 3.47], "mean_tensile_surface_stress_averaged_over_directions_N_per_m": -1.0, "outer_atoms_move_out_from_slab_middle_A": [{"Ba": 0.01, "La": -0.37}, {"B": -0.33}]}, "structure": {"cell": {"a": 4.223, "c": 12.684}, "sites": [["Ba", "2g", 0, 0, 0.3332], ["La", "1a", 0, 0, 0], ["B", "2h", 0.5, 0.5, 0.0658], ["B", "2h", 0.5, 0.5, 0.2631], ["B", "2h", 0.5, 0.5, 0.4011], ["B", "4o", 0.2043, 0.5, 0.5], ["B", "8t", 0.2028, 0.5, 0.1634]], "relaxed_in": "r²SCAN", "starting_structure": "a guess, made by putting other elements into another crystal's structure, and relaxing or resizing it with learned potentials", "slab": {"atoms": 63, "thickness_A": 12.7, "surface_cell": {"a": 4.22, "b": 12.68, "gamma": 90.0}}}, "ground_state": {"method": "r²SCAN", "program": "dft", "energy_above_hull_meV_per_atom": 0, "magnetic_order": "none"}, "notes_on_the_results": {"notes": ["The cut breaks 44.8 Ba–B (3.11 to 3.13 Å), 22.4 La–B (3.08 to 3.10 Å) and 5.6 B–B (1.71 to 1.73 Å) bonds per nm², for the two new faces together."]}, "run_times": {"this_property": ["The learned potential PET-OMat, first guess at the structure, which DFT may not use (21 atoms): 9 s on 4 vCPUs (Intel Xeon).", "The learned potential PET-OMat, screening and relaxations of candidate slabs, 4 runs: from 49 s (at most 112 atoms, 1 face) to 3.2 min (at most 200 atoms, 3 faces) on 16 vCPUs (Intel Xeon), summing to 8.1 min.", "r²SCAN relaxation in a fixed cell, 4 runs (cell with vacuum): from 11 s (21 atoms, 81 k-points, 6 steps) to 3.4 min (105 atoms, 21 k-points, 9 steps) on 16 vCPUs, summing to 5.3 min.", "r²SCAN single point, 8 runs: from 10 s (21 atoms, 1,014 k-points) to 2.2 min (105 atoms, 40 k-points, cell with vacuum) on 16 vCPUs, summing to 5.3 min.", "Together these used 5.0 vCPU-hours.", "These runs were for 4 cuts of its faces together."]}}